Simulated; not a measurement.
{"formula": "ZnInGaSe4", "space_group": "I-4", "property": "infrared spectrum", "method": {"name": "r²SCAN+rVV10, from the harmonic vibrations at Γ and the Born charges, with the response to a field in r²SCAN", "program": "dft", "known_error": "In our tests of r²SCAN on 200 measured infrared and Raman lines of 41 crystals, half of the frequencies were within 1.6% and nine in ten within 7%, soft ones worst, but no intensity was compared with a measurement."}, "notes": ["By symmetry, the optical modes are 3A, seen in Raman spectra alone; and 5B + 5E, seen in both Raman and infrared spectra.", "Only a few kinds of bond are examined in naming a mode's motion, so it may also stretch others.", "The lines are at their harmonic, transverse frequencies. Stability away from Γ wasn't calculated. Intensities are areas, averaged over directions and for a mole of the formula as it's written. A relative one has the largest as 100, and is null where symmetry forbids the line. Brackets give the direction of the field that is absorbed. Only the main shares of the kinetic energy are given.", "The remaining notes are on the crystal's structure and ground state.", "The gap in r²SCAN+rVV10 is typically 20 to 30% too narrow, by our tests."], "caution": "Some of these results are doubtful; see the notes after them.", "structure": {"cell": {"a": 5.556, "c": 11.401}, "sites": [["Zn", "2a", 0, 0, 0], ["In", "2c", 0, 0.5, 0.25], ["Ga", "2b", 0, 0, 0.5], ["Se", "8g", 0.2193, 0.2733, 0.6261]], "relaxed_in": "r²SCAN+rVV10", "starting_structure": "a calculated one, made by putting other elements into a structure from the Materials Project or the Crystallography Open Database and relaxing it with the learned potential PET-OMat"}, "values": {"infrared_active_lines": 10, "strongest_line_cm-1": 189, "its_intensity_km_per_mol": 328, "total_intensity_km_per_mol": 1272, "highest_polar_longitudinal_frequency_cm-1": 270, "lines": [{"frequency_cm-1": 72, "symmetry": "E (⊥ c)", "relative_intensity": 0, "raman_active": true, "kinetic_energy": "Se 44%, In 28%, Zn 21%"}, {"frequency_cm-1": 88, "symmetry": "B (∥ c)", "relative_intensity": 1, "raman_active": true, "kinetic_energy": "Zn 38%, Se 36%, Ga 23%"}, {"frequency_cm-1": 97, "symmetry": "E (⊥ c)", "relative_intensity": 2, "raman_active": true, "kinetic_energy": "Se 60%, Ga 22%"}, {"frequency_cm-1": 107, "symmetry": "B (∥ c)", "relative_intensity": 19, "raman_active": true, "kinetic_energy": "Se 50%, In 45%"}, {"frequency_cm-1": 142, "symmetry": "A", "relative_intensity": null, "raman_active": true, "kinetic_energy": "Se 100%"}, {"frequency_cm-1": 184, "symmetry": "A", "relative_intensity": null, "raman_active": true, "kinetic_energy": "Se 100%"}, {"frequency_cm-1": 189, "symmetry": "E (⊥ c)", "relative_intensity": 100, "raman_active": true, "kinetic_energy": "Zn 56%, Se 40%", "motion": "stretches Zn–Se"}, {"frequency_cm-1": 200, "symmetry": "A", "relative_intensity": null, "raman_active": true, "kinetic_energy": "Se 100%"}, {"frequency_cm-1": 209, "symmetry": "B (∥ c)", "relative_intensity": 16, "raman_active": true, "kinetic_energy": "Se 62%, In 29%"}, {"frequency_cm-1": 213, "symmetry": "B (∥ c)", "relative_intensity": 42, "raman_active": true, "kinetic_energy": "Se 58%, Zn 39%", "motion": "stretches Zn–Se"}, {"frequency_cm-1": 214, "symmetry": "E (⊥ c)", "relative_intensity": 65, "raman_active": true, "kinetic_energy": "Se 59%, In 38%"}, {"frequency_cm-1": 234, "symmetry": "E (⊥ c)", "relative_intensity": 94, "raman_active": true, "kinetic_energy": "Ga 57%, Se 42%", "motion": "stretches Ga–Se"}, {"frequency_cm-1": 252, "symmetry": "B (∥ c)", "relative_intensity": 49, "raman_active": true, "kinetic_energy": "Ga 59%, Se 37%", "motion": "stretches Ga–Se"}]}, "ground_state": {"method": "r²SCAN+rVV10", "program": "dft", "energy_above_hull_meV_per_atom": 3, "magnetic_order": "none"}, "notes_on_the_results": {"notes": ["The second strongest line, at 234 cm⁻¹, is 94% as strong as the strongest, so a small error could make them change places.", "The Born charges, as means over directions and each element's atoms, are 2.05 for Zn, 2.84 for In, 2.60 for Ga and −1.87 for Se. A line's dipole needn't follow from the mean Born charges, since their principal values run from −2.44 to −1.07 for Se."]}, "run_times": {"this_property": ["r²SCAN+rVV10 finite-difference Γ-point phonons with their ground state (7 atoms, 75 k-points): 38 s on 16 vCPUs (AMD EPYC).", "r²SCAN DFPT permittivity and Born charges with their ground state (7 atoms, 75 k-points, 6×6×6 k-mesh for the density and further k-points of its own for the field's response): 24 s on 16 vCPUs (AMD EPYC).", "Together these used 17 vCPU-minutes."]}}